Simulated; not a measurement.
{"formula": "Na4WO5", "space_group": "P-1", "property": "refractive index and optical absorption", "method": {"name": "r²SCAN by independent particles, moved to HSE06's gap, without excitons, local fields, phonons or spin–orbit coupling", "program": "our DFT code", "known_error": "In our tests on 54 crystals with direct gaps over 1.2 eV, it missed the refractive index measured below the gap by 3% on average, while Abbe numbers were about a quarter too high, and absorption near the edge was often only half the measured."}, "notes": ["If p, d or f levels of W form a band edge, spin–orbit coupling mixes them, which can brighten a weak or forbidden transition, though not one that parity forbids, and can shrink the spread between polarisations.", "The onsets share the error of HSE06's gap. In our tests on 35 oxides of early transition metals to which it gave over 4 eV, HSE06's gap was always wider than the measured one, mostly an edge of absorption, by 1.0 eV on average.", "Coordinates of k are in the reciprocal axes of the conventional cell.", "The remaining notes are on the crystal's structure and ground state.", "In a wide-gap oxide of Ti, V, Nb, Ta, Mo or W, the gap in r²SCAN is typically 0 to 15% below the measured edge of absorption, by our tests."], "caution": "Some of these results are doubtful; see the notes after them.", "values": {"refractive_index_at_long_wavelengths": 1.86, "electronic_permittivity": 3.47, "refractive_index_at_589_nm": 1.91, "refractive_index_at_589_nm_by_polarisation": {"at 37° from c": 1.87, "at 46° from b": 1.88, "at 39° from a": 1.98}, "birefringence_at_long_wavelengths": 0.091, "birefringence_at_589_nm": 0.106, "abbe_number": 27, "onset_of_direct_absorption_at_1_per_μm_eV": 5.12, "onset_above_band_gap_eV": 0.08, "onset_of_direct_absorption_at_10_per_μm_eV": 5.36, "direct_absorption_at_589_nm_per_μm": 0, "efficiency_of_an_ideal_solar_cell_0.5_μm_thick_by_direct_absorption_percent": 0.0}, "structure": {"cell": {"a": 5.635, "b": 5.657, "c": 8.425, "alpha": 101.3, "beta": 109.23, "gamma": 102.13}, "sites": [["Na", "1a", 0, 0, 0], ["Na", "1g", 0, 0.5, 0.5], ["Na", "2i", 0.1947, 0.4873, 0.9042], ["Na", "2i", 0.1977, 0.0019, 0.3974], ["Na", "2i", 0.378, 0.49, 0.2918], ["W", "2i", 0.3974, 0.9978, 0.793], ["O", "2i", 0.0642, 0.7796, 0.7585], ["O", "2i", 0.2402, 0.2107, 0.6841], ["O", "2i", 0.2602, 0.7864, 0.1563], ["O", "2i", 0.4076, 0.7802, 0.5995], ["O", "2i", 0.4222, 0.1923, 0.0363]], "relaxed_in": "r²SCAN", "starting_structure": "a calculated one from the Materials Project"}, "ground_state": {"method": "r²SCAN", "program": "our DFT code", "energy_above_hull_meV_per_atom": 0, "magnetic_order": "none"}, "notes_on_the_results": {"notes": ["Every transition is moved up by 1.12 eV, which makes the least direct gap 5.06 eV, as in HSE06. The band gap in HSE06 is 5.04 eV, and without phonons nothing is absorbed between the two.", "The transition across r²SCAN's least direct gap, at a point near k = (−0.29, 0.54, 0.15), is forbidden or nearly so: its Kane energy 2|p|²/m is under 0.01 eV. The first transition at that point whose mean Kane energy is 1 eV or more lies 0.97 eV higher.", "Some polarisation reaches 1 per μm at 5.10 eV, and at 5.28 eV all of them do, a spread of 0.18 eV. The first polarisation lies at 12° from c and the last at 41° from b, 82° apart.", "Up to 12 eV, the mean ε₂, smoothed, has peaks of 6.8 at 6.1 eV, 2.7 at 7.4 eV, 3.1 at 9.3 eV and 2.7 at 10.8 eV.", "Spin–orbit coupling, which is left out, narrows the least direct gap by 0.06 eV, and may move the onsets by as much.", "The remaining notes are on the crystal's structure and ground state.", "An estimate puts this formula's other structure higher. It rests on a stored DFT result in VASP's r²SCAN+rVV10, shifted by a fit to the scale of our DFT code's r²SCAN. Only the shift depends on a structure that a learned potential relaxed."]}, "run_times": {"this_property": ["Our DFT code, HSE06 single point with band energies (20 atoms, 24 k-points, bands at 8 k-points): 29 s on 16 vCPUs (AMD EPYC).", "Our DFT code, r²SCAN single point with independent-particle optics, 2 runs (20 atoms, 75 k-points): 10 s (1 k-point for the optics, 43 empty bands) and 2.5 min (65 empty bands) on 16 vCPUs (AMD EPYC).", "Together these used 51 vCPU-minutes."]}}